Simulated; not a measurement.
{"formula": "Li6FeCl8", "space_group": "I4/mmm", "property": "refractive index and optical absorption", "method": {"name": "r²SCAN+U by independent particles, moved to HSE06's gap, without excitons, local fields, phonons or spin–orbit coupling", "program": "dft", "known_error": "We have no test on magnets, and in our tests on 54 other crystals with direct gaps over 1.2 eV, it missed the refractive index measured below the gap by 3% on average."}, "notes": ["In a magnet one shift for all transitions is crude, and those within an ion's own shell, which colour many such crystals, are missing.", "The onsets share the error of HSE06's gap. In our tests on 44 magnetic insulators of 3d metals, HSE06 missed the measured gap, mostly an edge of absorption, by 0.7 eV on average, and was usually too wide.", "The remaining notes are on the crystal's structure and ground state.", "In our tests on five chlorides and bromides, the gap in r²SCAN with a U was up to 1.5 eV too narrow.", "r²SCAN+U can choose the wrong magnetic order, or give one to a crystal that really has none.", "With a U, an order of the d orbitals can distort a crystal far more than it really does."], "caution": "Some of these results are doubtful; see the notes after them.", "structure": {"cell": {"a": 7.243, "c": 10.289}, "sites": [["Li", "4c", 0, 0.5, 0], ["Li", "8f", 0.25, 0.25, 0.25], ["Fe", "2a", 0, 0, 0], ["Cl", "4d", 0, 0.5, 0.25], ["Cl", "4e", 0, 0, 0.2433], ["Cl", "8h", 0.242, 0.242, 0]], "relaxed_in": "r²SCAN+U (U = 2.5 eV on Fe)", "starting_structure": "a calculated one from the Materials Project"}, "values": {"refractive_index_at_long_wavelengths": 1.73, "electronic_permittivity": 3.01, "refractive_index_at_589_nm": 1.76, "refractive_index_at_589_nm_by_polarisation": {"across c": 1.76, "along c": 1.75}, "abbe_number": 47, "onset_of_direct_absorption_at_1_per_μm_eV": 5.32, "onset_above_band_gap_eV": 1.39, "onset_of_direct_absorption_at_10_per_μm_eV": 6.07, "direct_absorption_at_589_nm_per_μm": 0, "efficiency_of_an_ideal_solar_cell_0.5_μm_thick_by_direct_absorption_percent": 0.0}, "ground_state": {"method": "r²SCAN+U", "program": "dft", "energy_above_hull_meV_per_atom": 2, "magnetic_order": "antiferromagnetic"}, "notes_on_the_results": {"notes": ["Every transition is moved up by 0.66 eV, which makes the least direct gap 3.93 eV, as in HSE06. That is also its band gap.", "The transition across r²SCAN+U's least direct gap is forbidden or nearly so: its Kane energy 2|p|²/m is under 0.01 eV. The first transition at that point whose mean Kane energy is 1 eV or more lies 2.69 eV higher.", "Direct absorption that is under 1 per μm, but can still matter in a thick piece, begins at the least direct gap of 3.93 eV.", "Some polarisation reaches 1 per μm at 4.67 eV, but from 4.72 to 5.30 eV none does, and only at 5.35 eV do they all. By axis, it is first reached at 5.33 eV across c and 5.30 eV along c. In between, the strongest absorption falls back to 0.10 per μm, at 5.10 eV.", "Up to 11 eV, the mean ε₂, smoothed, has peaks of 0.61 at 6.2 eV and 6.6 at 10.6 eV.", "The order of its spins splits polarisations that the given structure makes alike, so the spread of the onsets is unsure, and the birefringence may owe something to that order.", "A weaker band lies below the main absorption, and the onset at 1 per μm may be either's.", "The remaining notes are on the crystal's structure and ground state.", "The crystal's structure is within 0.1 Å of space group Fm-3m.", "The crystal's relaxation began in space group Fm-3m with 15 atoms in the primitive cell, and didn't keep that symmetry.", "The spins lie 7.2 Å or more apart and hardly couple, so they would be paramagnetic at all but the lowest temperatures."]}, "run_times": {"this_property": ["HSE06 single point with band energies (30 atoms, 16 k-points, bands at 3 k-points, spin-polarised): 1.8 min on 16 vCPUs (AMD EPYC).", "r²SCAN+U single point with independent-particle optics, 2 runs (30 atoms, 72 k-points, spin-polarised): 31 s (1 k-point for the optics, 62 empty bands) and 33 min (117 empty bands) on 16 vCPUs (AMD EPYC).", "Together these used 9.4 vCPU-hours."]}}